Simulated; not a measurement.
{"formula": "C14H12B2O4", "space_group": "P2_1/c", "property": "orbital make-up of the electronic states", "method": {"name": "r²SCAN+rVV10, with Löwdin's projections of the states", "program": "our DFT code", "known_error": "In our tests on 61 crystals, our DFT code and VASP agreed within 0.05 eV on a centre and 1 point on a share nine times in ten, but another choice of orbitals often changes a share by 10 to 60% of itself, and typically moves a centre by 0.1 eV, or by 0.3 for an early metal's d and 0.7 for a metal's p."}, "notes": ["Our DFT code projects the states on free atoms' orbitals, made orthogonal by Löwdin's method, and our own script averages over energy, so counts and shares are approximate.", "A shell's centre is the mean energy of the middle 80% of its filled states, over all its element's atoms, and its marks are the means around their 10% and 90% points. Its count includes its share of the bonds, so a formally empty shell has one too.", "What a shell has below the lowest energy that is counted, as in the 2s bands of N, O and F, is left out, so its count can be short.", "Energies are from the valence-band top, and states are counted down to −12 eV. A shell may have gaps between its marks, so its centre is a mean and needn't be a level. Weight in a distant band can pull a mark far out, and the centre too.", "The shares of the highest filled and the lowest empty state are means over any states that are degenerate with them. Those within 0.3 eV can differ, since a flatter band nearby can outweigh that state.", "The rest of the states lies in shells that aren't named, such as most elements' outer s, or in no orbital, as between the atoms.", "The remaining notes are on the crystal's structure and ground state.", "In a crystal of molecules, the gap in r²SCAN+rVV10 was typically 35 to 45% narrower than by G₀W₀ in our tests."], "structure": {"cell": {"a": 10.855, "b": 5.002, "c": 13.931, "beta": 126.52}, "sites": [["C", "4e", 0.0404, 0.0028, 0.0542], ["C", "4e", 0.1096, 0.6859, 0.7421], ["C", "4e", 0.1291, 0.0109, 0.1803], ["C", "4e", 0.1915, 0.6721, 0.865], ["C", "4e", 0.2339, 0.2189, 0.2454], ["C", "4e", 0.2935, 0.0382, 0.4308], ["C", "4e", 0.3132, 0.2313, 0.3681], ["H", "4e", 0.0287, 0.6536, 0.1925], ["H", "4e", 0.1725, 0.6743, 0.41], ["H", "4e", 0.2496, 0.1276, 0.6987], ["H", "4e", 0.3756, 0.6767, 0.603], ["H", "4e", 0.3916, 0.1037, 0.9161], ["H", "4e", 0.4921, 0.1879, 0.2076], ["B", "4e", 0.3775, 0.0655, 0.568], ["O", "4e", 0.395, 0.6461, 0.1384], ["O", "4e", 0.4311, 0.1893, 0.1199]], "relaxed_in": "r²SCAN+rVV10", "starting_structure": "a measured one from the Crystallography Open Database"}, "values": {"filled_shells": {"C 2p": {"electrons_per_atom": 2.9, "centre_eV": -4.54, "lower_mark_eV": -9.5, "upper_mark_eV": -1.0}, "H 1s": {"electrons_per_atom": 0.6, "centre_eV": -6.29, "lower_mark_eV": -9.9, "upper_mark_eV": -3.0}, "B 2p": {"electrons_per_atom": 1.3, "centre_eV": -5.63, "lower_mark_eV": -9.1, "upper_mark_eV": -2.7}, "O 2p": {"electrons_per_atom": 4.9, "centre_eV": -5.05, "lower_mark_eV": -9.1, "upper_mark_eV": -2.7}}, "shares_within_0.3_eV_of_the_valence_band_top_percent": {"C 2p": 95, "O 2p": 3, "B 2p": 1, "the rest": 1}, "shares_within_0.3_eV_of_the_conduction_band_bottom_percent": {"C 2p": 85, "B 2p": 8, "O 2p": 4, "the rest": 3}, "shares_of_the_highest_filled_state_percent": {"C 2p": 96, "O 2p": 2, "B 2p": 1, "the rest": 1}, "shares_of_the_lowest_empty_state_percent": {"C 2p": 86, "B 2p": 7, "O 2p": 3, "the rest": 3}}, "ground_state": {"method": "r²SCAN+rVV10", "program": "our DFT code", "energy_above_hull_meV_per_atom": 229, "magnetic_order": "none"}, "notes_on_the_results": {"notes": ["The remaining notes are on the crystal's structure and ground state.", "Its volume ends 6% smaller than in the measured structure from which it began. The calculation leaves out thermal and zero-point expansion."]}, "run_times": {"this_property": ["Our DFT code, r²SCAN+rVV10 single point with density of states (64 atoms, 45 k-points, 330-point k-mesh for the density of states): 2.5 min on 16 vCPUs (Intel Xeon)."]}}